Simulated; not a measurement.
{"formula": "MgTaN2", "space_group": "I4_1/amd", "property": "phonon-limited electrical resistivity", "method": {"name": "An attempt at harmonic phonons and their coupling to the electrons by linear response in r²SCAN, without spin–orbit coupling, and then at the Boltzmann equation, whose result our own script scales to the converged plasma energy", "program": "dft", "known_error": "In our tests, several metals that have been made had an imaginary phonon in PBEsol, and of the 48 that didn't, three had one in r²SCAN."}, "notes": ["The DFT code relaxed the crystal again in r²SCAN, where its volume is the same. Linear response gave its harmonic phonons and their coupling to the electrons, on a mesh that stands for a supercell 15 Å wide. The electrons' smearing of 0.4 eV, with which the phonons were calculated, can hide a weak charge-density wave. For the sums over the Fermi surface, the phonons and their coupling were interpolated onto a much denser mesh."], "caution": "Some of these results are doubtful; see the notes after them.", "values": {"resistivity_300K_microohm_cm": null}, "structure": {"origin_choice": 2, "cell": {"a": 4.287, "c": 8.845}, "sites": [["Mg", "4a", 0, 0.75, 0.125], ["Ta", "4b", 0, 0.25, 0.375], ["N", "8e", 0, 0.25, 0.1236]], "relaxed_in": "r²SCAN", "starting_structure": "a calculated one from the Materials Project"}, "ground_state": {"method": "r²SCAN", "program": "dft", "energy_above_hull_meV_per_atom": 72, "magnetic_order": "none"}, "notes_on_the_results": {"notes": ["No value is given. In r²SCAN it has an imaginary harmonic phonon, of 10.9i meV at q = (0.6, 0.2, 0) in the reciprocal axes of the cell that is given. The crystal may distort, or be held by its atoms' own motion, or the functional may be wrong. In that phonon, N has 53% of the atoms' mean square displacement and Ta 39%. That displacement is 54% along c and 46% in the plane of a and b. Of the mean square motion between N and its nearest neighbours (Ta and Mg), 26% is along the bonds and the rest across them. There were 3 runs, in which the phonons' mesh, the k-points and the Fermi surface's mesh stood for supercells of the following widths. At 12, 36 and 97 Å, some phonons came out imaginary between the calculated wavevectors, and λ was 1.23. At 15, 30 and 120 Å, some phonons came out imaginary between the calculated wavevectors, and λ was 1.50. At 20, 40 and 121 Å, a calculated phonon was imaginary, at 10.9i meV. The last run that gave numbers is the one at 15, 30 and 120 Å.", "The run's numbers follow all the same. They may be far off.", "By the Boltzmann equation, phonons give a perfect crystal 43.5 μΩ cm at 300 K, as the inverse of its mean conductivity. It is 33.0 in the plane of a and b, and 118 along c.", "Carriers, in r²SCAN: a plasma energy of 5.56 eV, 0.20 states per eV per atom at the Fermi level, and a root mean square speed of 0.78 × 10⁶ m/s. The plasma energy is a root mean square over directions. It is 6.50 in the plane of a and b, and 2.88 along c.", "Scattering: λ = 1.50, and λ_tr = 2.27 with each collision counted by how much it turns the current. Half of λ_tr comes from phonons under 10.3 meV. The lifetime, by Drude's formula, is 3.64 fs.", "In μΩ cm, the resistivity is 1207 λ_tr over the square of the plasma energy in eV, times 0.94 for how fully 300 K excites the phonons, and times 0.52 for the rest: the current favours the states that scatter least, and the bands change within kT of the Fermi level. With only the temperature and the phonons' excitation changed, as in Ziman's formula, it rises by 0.365% per K at 300 K, and falls to 8.46 μΩ cm at 77 K, where that formula errs high. Half of the resistivity at 77 K comes from phonons under 9.8 meV.", "The mean free path, weighted by the current, is 6.40 nm. A square wire 8 nm wide along a, the best of three directions at right angles, would have 48.1 μΩ cm, if its walls scatter every electron diffusely. Wires in other directions may differ: in our two tests on cubic metals, they gave up to 7% more in NiAl, and about twice as much in ReO₃.", "By Drude's formula, the resistivity is scaled from the plasma energy on the Fermi surface's mesh to the converged one. The mean free path isn't scaled, and its change with the mesh isn't given. With an eighth of the points on the mesh for the Fermi surface, the resistivity comes out 1% lower, and the wire's differs by 2%. The full mesh's density of states is within 3% of the converged one. These numbers are from the run at 15, 30 and 120 Å. At q = (0.5, 0, 0.5) in the reciprocal axes of the cell that is given, where a distortion would double the primitive cell, the phonons are merely interpolated, so an instability there could be missed. The usual correction of the interpolated phonons, from a finer mesh of k-points, couldn't be had, so they are interpolated plainly, which can put λ a fifth or more off.", "Its λ is over 1.3, and one so large is often overstated. In our test, three compounds with one got about two to four times the λ that measurements give. The resistivity rises with λ. Spin–orbit coupling is left out, which may matter with Ta.", "The remaining notes are on the crystal's structure and ground state.", "Learned potentials relaxed some other structures of this formula and put them higher, and DFT didn't calculate them, so one may still be lower."]}, "run_times": {"this_property": ["r²SCAN single point, 2 runs (8 atoms): 6 s (128 k-points) and 6 s (1,024 k-points) on 4 vCPUs (AMD EPYC).", "r²SCAN relaxation (8 atoms, 432 k-points, 5 steps): 7 s on 4 vCPUs (AMD EPYC).", "r²SCAN DFPT electron–phonon coupling with its ground state, Boltzmann resistivity and Eliashberg equations, 2 runs (8 atoms): 9.5 min (256 k-points, 32-point q-mesh, 16,384-point fine k- and q-mesh) and 22 min (432 k-points, 16-point q-mesh, 8,192-point fine k- and q-mesh) on 60 vCPUs (AMD EPYC).", "r²SCAN DFPT electron–phonon coupling with its ground state, Boltzmann resistivity and Eliashberg equations, stopped early after an imaginary phonon (8 atoms, 600 k-points, 75-point q-mesh): 82 s on 60 vCPUs (AMD EPYC).", "Together these used 33 vCPU-hours."]}}